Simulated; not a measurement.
{"formula": "SrAuSn3", "space_group": "Cmmm", "property": "electric field gradients and quadrupole couplings", "method": {"name": "r²SCAN", "program": "dft", "known_error": "These runs use's own PAW data, which differ from the ground state's."}, "notes": ["The gradients are for atoms at rest. Vzz is the tensor's principal value of largest size. A coupling is the size of eQVzz/h, for the isotope's tabulated quadrupole moment Q (Stone, IAEA, INDC(NDS)-0833, 2021). A site's number counts its element's sites in the structure's order.", "Spin–orbit coupling is left out, which can move the gradients at and beside Au and Sn. In our tests it moved some heavy elements' by next to nothing, and Bi's in Bi₂Se₃ by over half.", "The remaining notes are on the crystal's structure and ground state.", "r²SCAN puts grey tin, the reference for Sn, about 0.1 eV per atom too far below white tin, the metal (against the real difference in Mehl et al., arXiv:2010.07168). So a metal's formation energy can be about 0.1 eV too high for each Sn atom, as our fit to measured intermetallics also finds, with a wide scatter. That changes its energy above the hull only where elemental Sn is a competing phase."], "caution": "Some of these results are doubtful; see the notes after them.", "structure": {"cell": {"a": 4.706, "b": 25.361, "c": 4.723}, "sites": [["Sr", "4i", 0, 0.1679, 0], ["Au", "4j", 0, 0.3851, 0.5], ["Sn", "4i", 0, 0.4433, 0], ["Sn", "4j", 0, 0.0567, 0.5], ["Sn", "4j", 0, 0.2805, 0.5]], "relaxed_in": "r²SCAN", "starting_structure": "a calculated one from the Alexandria database"}, "values": {"sites": {"Sr": {"Vzz_1e21_V_per_m2": -1.22, "asymmetry": 0.2, "isotope": "87Sr", "quadrupole_coupling_size_MHz": 9.03, "highest_NQR_line_MHz": 1.5}, "Au": {"Vzz_1e21_V_per_m2": -8.07, "asymmetry": 0.22, "Vzz_axis": "along b (towards a neighbouring Sn)", "isotope": "197Au", "quadrupole_coupling_size_MHz": 107, "highest_NQR_line_MHz": 53.8}, "Sn1": {"Vzz_1e21_V_per_m2": -7.41, "asymmetry": 0.42}, "Sn2": {"Vzz_1e21_V_per_m2": -6.56, "asymmetry": 0.88}, "Sn3": {"Vzz_1e21_V_per_m2": 12.9, "asymmetry": 0.56}}}, "ground_state": {"method": "r²SCAN", "program": "dft", "energy_above_hull_meV_per_atom": 49, "magnetic_order": "none"}, "notes_on_the_results": {"notes": ["By Löwdin's projections in the DFT code, Au's d orbitals hold 9.62 electrons, and dxy + dx²−y² − (dxz + dyz)/2 − dz² is −0.01, with z along the axis of Vzz. These counts move charge from anions to cations, so they compare only between sites with like neighbours, and to about 0.03 electron. A positive imbalance makes Vzz more positive, but uneven p orbitals, which aren't counted, often outweigh it.", "The gradient at Au is less sure than the known error says. Those of linear gold(I) were 11 to 38% too small, and those of square-planar gold(III) up to 1.9 mm/s off, most of all where the measured one is near zero.", "At Sr, Sn1, Sn2 and Sn3, a coarser mesh of k-points may change the gradient by up to a quarter, or by 0.04 × 10²¹ V/m² where it is small.", "Where the asymmetry is near 1, Vzz's sign and axis say little."]}, "run_times": {"this_property": ["r²SCAN single point with electric field gradients (10 atoms, 1,440 k-points): 2.7 min on 4 vCPUs (Intel Xeon).", "r²SCAN single point with electric field gradients on a coarser k-mesh as a check (10 atoms, 720 k-points): 3.1 min on 4 vCPUs (Intel Xeon).", "r²SCAN single point (10 atoms, 432 k-points): 16 s on 16 vCPUs (AMD EPYC).", "Together these used 28 vCPU-minutes."]}}